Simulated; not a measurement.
{"formula": "Ru2MnAl", "space_group": "Fm-3m", "property": "surface energy and work function", "of": {"face": "(1 1 1)", "terminations": ["half a plane of Ru, with Al at 0.86 Å beneath it as cut", "half a plane of Ru, with Mn at 0.86 Å beneath it as cut"]}, "method": {"name": "r²SCAN on a slab", "program": "dft", "known_error": "In our r²SCAN tests on four faces of Fe and Ni, work functions were 0.25 to 1.0 eV too low, and Fe's mean surface energy matched measurement; other magnets' are untested."}, "notes": ["The slab was started in the crystal's magnetic order, and no other was tried at the face.", "The surface stress is rough: in our test on one face of a metal, it went from 0.8 to 1.9 N/m with the mesh and the thickness.", "The moments are sizes, for each element's outermost atoms, however deep those lie. Each is within a sphere whose radius is about 0.4 of its atom's shortest bond, so a change in that bond at the face changes the value by that alone.", "The cut leaves half of one plane on each side, and a face that ends in a whole plane can have very different values.", "The slab's two sides differ, so its energy and stress are their means, and any pair of numbers is in the order of the terminations.", "The slab is bare and stoichiometric. A learned potential (PET-OMat) chose its cut and starting positions, from which r²SCAN relaxed it, with its middle held. A reconstruction may have been missed, and no other thickness was tried.", "The remaining notes are on the crystal's structure and ground state.", "r²SCAN can give a metal moments that are too large, or that the real one lacks, and can choose the wrong order."], "structure": {"cell": {"a": 5.946}, "sites": [["Ru", "8c", 0.25, 0.25, 0.25], ["Mn", "4a", 0, 0, 0], ["Al", "4b", 0.5, 0.5, 0.5]], "relaxed_in": "r²SCAN", "starting_structure": "a calculated one from the Open Quantum Materials Database", "slab": {"atoms": 32, "thickness_A": 13.7, "surface_cell": {"a": 4.21, "b": 7.29, "gamma": 90.0}}}, "values": {"mean_surface_energy_J_per_m2": 3.05, "work_function_eV": [4.48, 4.32], "mean_tensile_surface_stress_averaged_over_directions_N_per_m": 1.3, "outer_atoms_move_out_from_slab_middle_A": [{"Ru": -0.32}, {"Ru": -0.29}], "moment_within_spheres_of_topmost_atoms_μB": [{"Mn": {"least": 2.97, "greatest": 3.33}}, {"Mn": 3.83}], "their_moment_within_spheres_in_the_crystal_μB": [{"Mn": 2.97}, {"Mn": 2.97}]}, "ground_state": {"method": "r²SCAN", "program": "dft", "energy_above_hull_meV_per_atom": 0, "magnetic_order": "antiferromagnetic"}, "notes_on_the_results": {"notes": ["The cut breaks 19.6 Mn–Al (2.97 Å), 19.6 Ru–Al (2.57 to 2.58 Å), 19.6 Ru–Mn (2.57 to 2.58 Å) and 19.6 Ru–Ru (2.97 Å) bonds per nm², for the two new faces together.", "Another cut of this face gives 3.03 J/m², as the mean of its two sides.", "Another cut of this face gives 3.0 J/m²."]}, "run_times": {"this_property": ["The learned potential PET-OMat, first guess at the structure, which DFT may not use (8 atoms): 9 s on 4 vCPUs (Intel Xeon).", "The learned potential PET-OMat, screening and relaxations of candidate slabs, 3 runs (at most 96 atoms): from 28 s (1 face) to 73 s (7 faces) on 16 vCPUs (AMD EPYC), summing to 2.2 min.", "r²SCAN relaxation in a fixed cell, 5 runs (spin-polarised, cell with vacuum): from 31 s (40 atoms, 25 k-points, 5 steps) to 4.6 min (32 atoms, 45 k-points, 7 steps) on 16 vCPUs (Intel Xeon), summing to 9.0 min.", "r²SCAN single point, 9 runs (spin-polarised): from 22 s (16 atoms, 169 k-points, cell with vacuum) to 3.9 min (32 atoms, 104 k-points, cell with vacuum) on 16 vCPUs (Intel Xeon), summing to 15 min.", "Together these used 6.9 vCPU-hours.", "These runs were for 5 cuts of its faces together."]}}